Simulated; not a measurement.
{"formula": "Cd4Te3Se", "space_group": "R3m", "property": "surface energy and band edges", "of": {"face": "(1 1 -2 3)", "terminations": ["Cd, with Te at 0.15 Å, Cd at 0.58 Å, Te at 0.73 Å, Cd at 1.16 Å and Se at 1.26 Å beneath it as cut", "Te, with Cd at 0.15 Å and Se at 0.55 Å beneath it as cut"]}, "method": {"name": "r²SCAN+rVV10 on a slab", "program": "dft"}, "notes": ["The cut breaks 5.9 Cd–Te (2.80 to 2.81 Å) and 1.7 Cd–Se (2.72 Å) bonds per nm², for the two new faces together.", "The slab's two sides differ, so its energy and stress are their means, and any pair of numbers is in the order of the terminations.", "The slab is bare and stoichiometric. A learned potential (PET-OMat) chose its cut.", "The values leave out spin–orbit coupling.", "The remaining notes are on the crystal's structure and ground state.", "Without spin–orbit coupling, a narrow gap in r²SCAN+rVV10 of a compound of Sb, Te, Hg or Tl can be too wide as well as too narrow.", "With spin–orbit coupling a gap in r²SCAN+rVV10 is usually too narrow, so it needn't be nearer the real one than the gap without."], "caution": "Some of these results are doubtful; see the notes after them.", "values": {"mean_surface_energy_J_per_m2": null, "ionisation_energy_eV": null, "electron_affinity_eV": null}, "structure": {"cell": {"a": 4.536, "c": 44.43}, "sites": [["Cd", "3a", 0, 0, 0], ["Cd", "3a", 0, 0, 0.2473], ["Cd", "3a", 0, 0, 0.4948], ["Cd", "3a", 0, 0, 0.7424], ["Te", "3a", 0, 0, 0.184], ["Te", "3a", 0, 0, 0.4315], ["Te", "3a", 0, 0, 0.9364], ["Se", "3a", 0, 0, 0.6829]], "relaxed_in": "r²SCAN+rVV10", "starting_structure": "a calculated one from the Alexandria database", "slab": {"atoms": 64, "thickness_A": 17.9, "surface_cell": {"a": 7.86, "b": 15.04, "gamma": 95.0}}}, "ground_state": {"method": "r²SCAN+rVV10", "program": "dft", "energy_above_hull_meV_per_atom": 14, "magnetic_order": "none"}, "notes_on_the_results": {"notes": ["As cut, the slab has an electric field inside, from a polar cut or from charge that passes between its sides, and it wasn't relaxed. Another termination of this face needn't have one. Such a field tilts a slab's levels, and makes its energy depend on its thickness. So its figures are unreliable, and none is given as a value.", "The remaining notes are on the crystal's structure and ground state.", "Another structure of this formula, one from the Materials Project in space group Pmm2, lies 6 meV per atom below the crystal."], "on_the_method": {"known_error": "None applies, since it gives no value."}}, "run_times": {"this_property": ["The learned potential PET-OMat, first guess at the structure, which DFT may not use (8 atoms): 10 s on 4 vCPUs (Intel Xeon).", "The learned potential PET-OMat, screening and relaxations of candidate slabs, 4 runs (at most 128 atoms): from 28 s (1 face) to 3.9 min (13 faces) on 16 vCPUs, summing to 6.7 min.", "r²SCAN+rVV10 relaxation in a fixed cell, 4 runs (cell with vacuum): from 61 s (40 atoms, 5 k-points, 4 steps) to 2.4 min (64 atoms, 6 k-points, 5 steps) on 16 vCPUs (AMD EPYC), summing to 6.6 min.", "r²SCAN+rVV10 single point, 18 runs: from 18 s (8 atoms, 210 k-points) to 13 min (64 atoms, 28 k-points, cell with vacuum) on 16 vCPUs, summing to 45 min.", "r²SCAN+rVV10 single point, 3 runs (8 atoms): from 23 s (120 k-points) to 44 s (126 k-points) on 4 vCPUs (AMD EPYC), summing to 99 s.", "r²SCAN+rVV10 single point with band energies, 2 runs (64 atoms, cell with vacuum): 4.8 min (14 k-points, bands at 13 k-points) and 5.3 min (8 k-points, bands at 17 k-points) on 16 vCPUs (AMD EPYC).", "r²SCAN+rVV10 single point with band energies (8 atoms, 100 k-points, bands at 1 k-point): 15 s on 4 vCPUs (AMD EPYC).", "HSE06 single point (8 atoms, 100 k-points): 27 s on 16 vCPUs (AMD EPYC).", "HSE06 single point (40 atoms, 6 k-points, cell with vacuum): 42 min on 32 vCPUs (Intel Xeon).", "HSE06 single point (40 atoms, 4 k-points, cell with vacuum): 65 min on 16 vCPUs (AMD EPYC).", "Together these used 58 vCPU-hours.", "These runs were for 6 cuts of its faces together."]}}